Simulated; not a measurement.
{"formula": "FeTa3S6", "space_group": "P6_322", "property": "phonon spectrum", "method": {"name": "harmonic phonons by finite displacements in r²SCAN", "program": "The DFT code for the forces and phonopy 4.13 for the interpolation, with our own scripts for the force constants and sums", "known_error": "In our tests on crystals that r²SCAN makes magnetic metals, the highest optical frequency at Γ, without any longitudinal shift, was typically 4% from the measured one and at worst 19% (12 crystals), but it gave a stable ferromagnet (hcp Co) a large imaginary mode in two programs."}, "notes": ["The force constants are from frozen waves at 6 distinct wavevectors, on a superlattice that is at least 11 Å across.", "The k-mesh stands for a supercell 39 Å across, and not the 48 or more that we aim at in a metal, to keep within our limits on one calculation's memory and time.", "Its magnetic state has less symmetry than its space group, as has any distortion that comes with it, which can split modes, and where it makes two kinds of one named point, the softer is listed.", "The electrons are smeared by 0.15 eV, which weakens any anomaly that comes from the Fermi surface.", "The sums over the modes are given whether or not the crystal survives to each temperature, and leave out anharmonicity, thermal expansion, the electrons' part and the spins' part.", "The k-points can move a metal's low modes far: in our tests a denser mesh raised one by half in one metal, and made a large imaginary one real in another.", "An instability that the Fermi surface causes between the calculated wavevectors could be missed, as could a weak one to a uniform strain.", "The Debye temperature is that of a Debye spectrum with the same mean frequency, and can lie far from the usual one, which rests on the sound waves.", "The dispersion's lines are in the reciprocal axes of the conventional cell, and run from Γ up to the wave that doubles the primitive cell. A point with * is interpolated, which is least sure for the lowest branches, and can make a real mode imaginary. The moments make some equivalent directions unlike. Each line is only one of those, and its indices don't say which.", "The values leave out spin–orbit coupling.", "The remaining notes are on the crystal's structure and ground state.", "Without a U, r²SCAN can turn an insulating sulfide or selenide with moments into a metal, as r²SCAN did GaV₄S₈ in our tests, though most such metals had no gap in HSE06 either.", "r²SCAN can give a metal moments that are too large, or that the real one lacks, and can choose the wrong order."], "caution": "The crystal's structure or ground state is in some doubt; see the notes after the results.", "values": {"has_imaginary_modes": false, "highest_frequency_cm-1": 395, "optical_frequencies_at_gamma_cm-1": [46, 47, 69, 122, 127, 127, 128, 128, 131, 134, 135, 138, 138, 138, 142, 153, 155, 155, 156, 175, 177, 263, 269, 270, 270, 290, 293, 293, 295, 322, 322, 323, 324, 324, 325, 325, 328, 329, 330, 333, 334, 336, 336, 337, 338, 339, 340, 341, 342, 370, 370, 374, 374, 375, 377, 391, 394], "frequencies_at_zone_boundary_cm-1": {"A": [31, 31, 32, 32, 49, 49, 125, 125, 127, 127, 130, 130, 137, 137, 138, 138, 141, 141, 150, 150, 158, 158, 176, 176, 267, 267, 270, 270, 292, 292, 294, 294, 321, 321, 323, 323, 325, 325, 327, 327, 329, 329, 333, 333, 335, 335, 338, 338, 339, 339, 345, 345, 365, 365, 373, 373, 377, 377, 393, 393], "M": [84, 88, 92, 97, 98, 102, 108, 108, 109, 118, 121, 121, 124, 125, 127, 130, 133, 134, 146, 147, 148, 157, 169, 176, 281, 288, 291, 294, 297, 297, 297, 300, 303, 304, 311, 312, 314, 317, 317, 318, 319, 320, 321, 329, 329, 331, 334, 340, 343, 346, 349, 350, 352, 362, 371, 372, 377, 386, 386, 393], "L": [85, 85, 95, 95, 100, 100, 108, 108, 114, 114, 121, 121, 126, 126, 128, 128, 133, 133, 146, 146, 153, 153, 172, 172, 284, 284, 293, 293, 295, 295, 299, 299, 304, 304, 313, 313, 315, 315, 318, 318, 319, 319, 325, 325, 331, 331, 337, 337, 341, 341, 348, 348, 355, 355, 379, 379, 381, 381, 387, 387]}, "dispersion_cm-1": {"(ζ, 0, 0)": {"ζ = 0": [0, 0, 0, 46, 47, 69, 122, 127, 127, 128, 128, 131, 134, 135, 138, 138, 138, 142, 153, 155, 155, 156, 175, 177, 263, 269, 270, 270, 290, 293, 293, 295, 322, 322, 323, 324, 324, 325, 325, 328, 329, 330, 333, 334, 336, 336, 337, 338, 339, 340, 341, 342, 370, 370, 374, 374, 375, 377, 391, 394], "ζ = 1/4*": [44, 57, 63, 74, 82, 89, 116, 117, 120, 121, 124, 125, 128, 131, 134, 136, 139, 141, 147, 149, 153, 154, 174, 176, 272, 277, 284, 287, 292, 296, 298, 302, 308, 310, 311, 313, 313, 315, 316, 318, 322, 324, 328, 331, 336, 337, 338, 340, 342, 343, 346, 350, 362, 368, 370, 377, 378, 380, 382, 395], "ζ = 1/2": [85, 89, 92, 97, 98, 101, 108, 109, 115, 117, 119, 122, 123, 124, 125, 128, 132, 135, 141, 148, 149, 156, 173, 174, 281, 287, 292, 295, 297, 297, 299, 299, 301, 303, 308, 311, 312, 313, 317, 318, 319, 320, 321, 325, 327, 330, 333, 337, 340, 343, 347, 351, 352, 361, 369, 372, 378, 385, 388, 393]}, "(ζ, ζ, 0)": {"ζ = 0": [0, 0, 0, 46, 47, 69, 122, 127, 127, 128, 128, 131, 134, 135, 138, 138, 138, 142, 153, 155, 155, 156, 175, 177, 263, 269, 270, 270, 290, 293, 293, 295, 322, 322, 323, 324, 324, 325, 325, 328, 329, 330, 333, 334, 336, 336, 337, 338, 339, 340, 341, 342, 370, 370, 374, 374, 375, 377, 391, 394], "ζ = 1/3*": [94, 97, 98, 104, 104, 106, 107, 108, 110, 111, 114, 118, 121, 123, 124, 125, 126, 130, 142, 149, 151, 158, 171, 174, 283, 284, 294, 295, 297, 297, 299, 301, 301, 303, 304, 306, 312, 314, 316, 321, 322, 327, 328, 328, 331, 332, 333, 334, 340, 342, 342, 345, 353, 354, 370, 375, 375, 385, 390, 391], "ζ = 1/2": [85, 89, 92, 97, 98, 101, 108, 109, 115, 117, 119, 122, 123, 124, 125, 128, 132, 135, 141, 148, 149, 156, 173, 174, 281, 287, 292, 295, 297, 297, 299, 299, 301, 303, 308, 311, 312, 313, 317, 318, 319, 320, 321, 325, 327, 330, 333, 337, 340, 343, 347, 351, 352, 361, 369, 372, 378, 385, 388, 393]}, "(0, 0, ζ)": {"ζ = 0": [0, 0, 0, 46, 47, 69, 122, 127, 127, 128, 128, 131, 134, 135, 138, 138, 138, 142, 153, 155, 155, 156, 175, 177, 263, 269, 270, 270, 290, 293, 293, 295, 322, 322, 323, 324, 324, 325, 325, 328, 329, 330, 333, 334, 336, 336, 337, 338, 339, 340, 341, 342, 370, 370, 374, 374, 375, 377, 391, 394], "ζ = 1/4*": [17, 17, 27, 42, 43, 64, 123, 126, 127, 128, 129, 133, 134, 136, 136, 138, 138, 144, 150, 153, 157, 157, 175, 177, 265, 269, 270, 270, 291, 292, 293, 295, 321, 322, 323, 323, 324, 326, 327, 327, 329, 329, 333, 334, 335, 336, 337, 338, 339, 339, 340, 346, 365, 369, 373, 375, 376, 377, 392, 394], "ζ = 1/2": [31, 31, 32, 32, 49, 49, 125, 125, 127, 127, 130, 130, 137, 137, 138, 138, 141, 141, 150, 150, 158, 158, 176, 176, 267, 267, 270, 270, 292, 292, 294, 294, 321, 321, 323, 323, 325, 325, 327, 327, 329, 329, 333, 333, 335, 335, 338, 338, 339, 339, 345, 345, 365, 365, 373, 373, 377, 377, 393, 393]}}, "density_of_states": {"bin_width_cm-1": 20, "percent_of_modes": [0, 0, 1, 3, 3, 9, 12, 7, 3, 0, 0, 0, 0, 2, 10, 15, 14, 8, 7, 5]}, "mean_frequency_cm-1": 246, "mean_frequency_by_element_cm-1": {"Fe": 154, "Ta": 147, "S": 311}, "debye_temperature_of_the_mean_frequency_K": 472, "widest_gap_cm-1": 86, "branch_groups": [{"branches": 22, "range_cm-1": [0, 158], "kinetic_energy_percent": {"Ta": 69, "Fe": 18, "S": 13}}, {"branches": 2, "range_cm-1": [169, 177], "kinetic_energy_percent": {"Fe": 89}}, {"branches": 36, "range_cm-1": [263, 395], "kinetic_energy_percent": {"S": 92}}], "zero_point_energy_meV_per_atom": 45.8, "vibrational_free_energy_meV_per_atom": {"50 K": 46, "100 K": 43, "200 K": 31, "298 K": 9, "600 K": -99, "1000 K": -299}, "vibrational_entropy_J_per_K_mol_atoms": {"50 K": 1.9, "100 K": 6.8, "200 K": 17.3, "298 K": 25.4, "600 K": 41.7, "1000 K": 54.1}, "isochoric_heat_capacity_J_per_K_mol_atoms": {"50 K": 4.2, "100 K": 10.8, "200 K": 18.9, "298 K": 21.8, "600 K": 24.1, "1000 K": 24.6}, "isochoric_specific_heat_at_298_K_J_per_g_K": 0.276, "mean_on_site_force_constant_N_per_m": {"Fe": 83, "Ta": 300, "S": 192}, "rms_displacement_along_one_axis_at_298_K_Å": {"Fe": 0.086, "Ta": 0.062, "S": 0.07}, "rms_displacement_along_one_axis_at_0_K_Å": {"Fe": 0.046, "Ta": 0.028, "S": 0.044}, "rms_displacement_by_axis_at_298_K_Å": {"Fe": {"c": 0.076, "perpendicular to c": 0.09}, "Ta": {"c": 0.066, "perpendicular to c": 0.059}, "S": {"c": 0.072, "perpendicular to c": 0.069}}}, "structure": {"cell": {"a": 5.769, "c": 12.318}, "sites": [["Fe", "2c", "1/3", "2/3", 0.25], ["Ta", "2a", 0, 0, 0], ["Ta", "4f", "1/3", "2/3", 0.5018], ["S", "12i", 0, 0.3324, 0.3732]], "relaxed_in": "r²SCAN", "starting_structure": "a calculated one from the Materials Project"}, "ground_state": {"method": "r²SCAN", "program": "dft", "energy_above_hull_meV_per_atom": 0, "magnetic_order": "antiferromagnetic"}, "notes_on_the_results": {"notes": ["The zone's boundary is listed only where a wave doubles the cell. The softest mode there has 72% of its kinetic energy on Ta and 24% on S, and moves the atoms mostly perpendicular to c.", "The forces are those of its calculated antiferromagnetic order at 0 K.", "The remaining notes are on the crystal's structure and ground state.", "A non-collinear magnetic order, of which none was calculated, is likely to be lower.", "In its magnetic order, a distortion shifts atoms by up to 0.01 Å, which is averaged out in the structure that is given."]}, "run_times": {"this_property": ["r²SCAN single point, 139 runs (spin-polarised): from 60 s (40 atoms, 64 k-points) to 16 min (80 atoms, 32 k-points) on 16 vCPUs (AMD EPYC), summing to 12 h.", "phonopy, phonon spectrum and thermal properties from given force constants (20 atoms): 3 s on 4 vCPUs (AMD EPYC).", "phonopy, phonon density of states from given force constants (20 atoms): 3 s on 4 vCPUs (AMD EPYC).", "phonopy, phonon dispersion from given force constants (20 atoms): 2 s on 4 vCPUs (AMD EPYC).", "Together these used 189 vCPU-hours."]}}